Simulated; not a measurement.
{"formula": "Sc5Cl8", "space_group": "C2/m", "property": "orbital make-up of the electronic states", "method": {"name": "r²SCAN+rVV10, with Löwdin's projections of the states", "program": "our DFT code", "known_error": "In our tests on 61 crystals, our DFT code and VASP agreed within 0.05 eV on a centre and 1 point on a share nine times in ten, but another choice of orbitals often changes a share by 10 to 60% of itself, and typically moves a centre by 0.1 eV, or by 0.3 for an early metal's d and 0.7 for a metal's p."}, "notes": ["Our DFT code projects the states on free atoms' orbitals, made orthogonal by Löwdin's method, and our own script averages over energy, so counts and shares are approximate.", "A shell's centre is the mean energy of the middle 80% of its filled states, over all its element's atoms, and its marks are the means around their 10% and 90% points. Its count includes its share of the bonds, so a formally empty shell has one too.", "Energies are from the Fermi level, and states are counted down to −17 eV. A shell may have gaps between its marks, so its centre is a mean and needn't be a level. Weight in a distant band can pull a mark far out, and the centre too.", "Densities of states are of both spins, and are converged to about 5%, except beside narrow peaks and in dips. Those at the Fermi level are averaged over about 0.1 eV, so beside a steep edge they take in its tail.", "The rest of the states lies in shells that aren't named, such as most elements' outer s, or in no orbital, as between the atoms. Most metals' empty p shells aren't projected on, so their neighbours' counts and shares take in part of that weight.", "The d shell of Sc is wide enough to take in part of the neighbours' states, so its weight in the filled states and at the Fermi level can be too high.", "The remaining notes are on the crystal's structure and ground state.", "Without a U, r²SCAN+rVV10 can turn an insulating oxide or halide with moments into a metal.", "r²SCAN+rVV10 can give a metal moments that are too large, or that the real one lacks, and can choose the wrong order."], "caution": "The crystal's structure or ground state is in some doubt; see the notes after the results.", "structure": {"cell": {"a": 18.295, "b": 3.551, "c": 13.207, "beta": 134.86}, "sites": [["Sc", "2a", 0, 0, 0], ["Sc", "4i", 0.1239, 0, 0.6312], ["Sc", "4i", 0.4862, 0, 0.6516], ["Cl", "4i", 0.0278, 0, 0.2198], ["Cl", "4i", 0.3029, 0, 0.4239], ["Cl", "4i", 0.3247, 0, 0.1817], ["Cl", "4i", 0.3638, 0, 0.8867]], "relaxed_in": "r²SCAN+rVV10", "starting_structure": "a calculated one from the Materials Project"}, "values": {"filled_shells": {"Sc 3d": {"electrons_per_atom": 1.7, "centre_eV": -2.98, "lower_mark_eV": -7.1, "upper_mark_eV": -0.7}, "Cl 3p": {"electrons_per_atom": 5.4, "centre_eV": -6.38, "lower_mark_eV": -7.5, "upper_mark_eV": -5.2}}, "states_at_the_fermi_level_per_eV_per_atom": 0.22, "mean_states_per_eV_per_atom_in_ranges_from_the_fermi_level": {"−1.5 to 0 eV": 0.26, "−0.3 to 0 eV": 0.13, "0 to 0.3 eV": 0.73, "0 to 1.5 eV": 1.07}, "shares_at_the_fermi_level_percent": {"Sc 3d": 91, "Cl 3p": 4, "the rest": 5}, "states_at_the_fermi_level_per_eV_per_atom_of_its_element": {"Sc 3d": 0.53, "Cl 3p": 0.014}}, "ground_state": {"method": "r²SCAN+rVV10", "program": "our DFT code", "energy_above_hull_meV_per_atom": 4, "magnetic_order": "antiferromagnetic"}, "notes_on_the_results": {"notes": ["Within 1.5 eV of the Fermi level the density of states, per eV and atom and averaged over about 0.1 eV, is highest (1.27) at +1.15 eV. Unaveraged, it is under 0.002, as in a gap or a very light band, from about −0.58 to −0.23 eV.", "The remaining notes are on the crystal's structure and ground state.", "In its magnetic order, a distortion shifts atoms by up to 0.08 Å, which is averaged out in the structure that is given."]}, "run_times": {"this_property": ["Our DFT code, r²SCAN+rVV10 single point with density of states (52 atoms, 48 k-points, 294-point k-mesh for the density of states, spin-polarised): 46 min on 16 vCPUs (AMD EPYC)."]}}